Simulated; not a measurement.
{"property": "hyperfine couplings of a paramagnetic defect, as ESR and ENDOR would see them", "host": "rock-salt MgO", "formula": "MgO", "defect": "C on a site of O", "symbol": "C_O", "charge": 1, "spin_S": "3/2", "method": "Every coupling is calculated by DFT, and not measured, in the plane-wave PAW program VASP 6.6.1 (a patched build), with the tensors as in Szász, Hornos, Marsman and Gali (Phys. Rev. B 88, 075202). Each is under its method's name: the screened hybrid HSE06; DD-PBE0, an unscreened hybrid with a share of 1/ε∞ = 0.333 of exact exchange (with ε∞ from r²SCAN in our DFT code); the meta-GGA r²SCAN; or the GGA PBEsol. With less exact exchange a trapped carrier tends to spread further. The cell has 160 sites, on r²SCAN's lattice from our DFT code, with the Γ point alone, a cutoff of 405 eV and the PAW files C, Mg_pv and O. The starting structure and the spin came from an earlier search over sites, shapes and spins, in r²SCAN and HSE06 in our DFT code. HSE06 relaxed it at that spin, aiming at forces under 0.05 eV/Å. Each method was then made self-consistent at that one structure and spin, from HSE06's orbitals. The contact term includes VASP's perturbative term for the core's polarisation at C and O, which VASP finds with a GGA's potential in every method. It leaves out the frozen core's polarisation at Mg. The calculation is scalar-relativistic, with no spin–orbit coupling, and so has no g shift and no orbital term. It has no vibrations either. Nuclear spins, moments and abundances are from EasySpin's table, after Stone (IAEA INDC(NDS)-0658 and 0650).", "lab_check": "For nuclei other than transition-metal guests' own, the method passed its check against 73 measured couplings of 45 centres: HSE06's median error in a coupling's size was 7%, with 65 within 30%. DD-PBE0's was 7%, r²SCAN's 10% and PBEsol's 19%. HSE06's median error in 16 measured quadrupole couplings' sizes was 8%, and 58 of 71 centres had the point group of their source's model. Signs weren't checked, and many of the measured values were read from abstracts or from others' tables. Another 8 measured centres have no finished calculation.", "known_error": "In tests in HSE06 on a few centres, the largest coupling of the atom with the most spin changed by up to 7% in a cell twice as large (5 centres, in SiC, AlN, Si₃N₄ and HfO₂), by up to 3% with a higher cutoff and finer grids (9 centres), and by under 1% when relaxed further (10). In the first two of those tests, weaker couplings changed by up to 11% and 6%. All of those were at the Γ point. For five more centres in smaller cells of InGaZnO₄, In₂O₃ and ZnO, three of them at a mean-value point, the higher cutoff and finer grids changed none by over 4%. In narrower gaps the spin reaches further, and the errors are larger: for Se⁺ in Si, in PBEsol, 512 sites on a mesh changed the nearest Si's coupling by about 20%, and a weaker one by over a factor of two. Each PAW file was tested on a few small radicals or free ions, against all-electron X2C in PySCF in the same functional, with the coupling's operator by our own code. Each isotope below has VASP's error in a for the worst test with s-like spin, and for the worst with pure p or d spin, whose a comes from polarisation alone, where there was such a test. Those errors are percentages of the all-electron HSE06 value, and a positive one lies on the side away from zero. With p or d spin, much of r²SCAN's and PBEsol's difference from HSE06 in a is this error in the core's treatment, so b and the atoms' spins compare the functionals more fairly. The field gradients weren't tested in that way. Quadrupole couplings of B, Zn, Ga, Ge and In may be somewhat off. Searching 47 defects again, with three times the random moves, found a state that was over 0.1 eV lower at 5 of their 154 stable charges (3%), all in oxides.", "definitions": "Couplings are for H = S·A·I, with the state's whole spin S, and include the sign of the isotope's magnetic moment. The isotropic part a is the contact term. The axial part b is half of the dipolar principal value of largest size, so an axial tensor has a + 2b along its axis and a − b across it. At g = 2, 28.0 MHz splits a line by 1 mT. Vzz is the electric field gradient's principal value of largest size, and η is |Vxx − Vyy|/|Vzz|. In the methods other than HSE06, b and Vzz are from the principal values whose axes lie nearest to HSE06's. An atom's spin is the net spin, in electrons, of all the space that is nearer to it than to any other atom, so a vacancy's is shared among its neighbours. The parts by angular momentum are those within its PAW sphere, which misses much of a diffuse orbital and can take in some of a neighbour's. Places are in Å from the defect's middle. They and the axes are in the Cartesian frame of the primitive cell below. A small v is a vacancy.", "structure_in_HSE06": {"in_words": "One C lies on a 6-fold site of O, with 6 Mg at 2.25 Å.", "atoms_as_element_x_y_z_spin": ["C 0.00 0.00 0.00 2.21", "Mg 0.00 0.00 2.25 0.04", "Mg -2.25 0.00 0.00 0.04", "Mg 2.25 0.00 0.00 0.04", "Mg 0.00 2.25 0.00 0.04", "Mg 0.00 0.00 -2.25 0.04", "Mg 0.00 -2.25 0.00 0.04"]}, "spin_on_all_atoms_by_element": {"HSE06": {"C": 2.21, "Mg": 0.28, "O": 0.51}, "DD-PBE0": {"C": 2.25, "Mg": 0.28, "O": 0.47}, "r²SCAN": {"C": 2.18, "Mg": 0.26, "O": 0.56}, "PBEsol": {"C": 2.05, "Mg": 0.29, "O": 0.66}}, "isotopes": {"¹³C": {"I": "1/2", "γ/2π_MHz/T": 10.708, "natural_abundance_percent": 1.07, "tests_on_radicals": {"with s-like spin": {"all_electron_a_in_HSE06_MHz": 288, "VASP's_error_percent": {"HSE06": 1, "r²SCAN": 9, "PBEsol": 5}}, "with pure p spin": {"all_electron_a_in_HSE06_MHz": 83.2, "VASP's_error_percent": {"HSE06": 5, "r²SCAN": 40, "PBEsol": 19}}, "VASP's_error_in_b_in_HSE06_percent": 3}}, "¹⁷O": {"I": "5/2", "γ/2π_MHz/T": -5.774, "Q_barn": -0.0256, "natural_abundance_percent": 0.038, "tests_on_radicals": {"with s-like spin": {"all_electron_a_in_HSE06_MHz": -275, "VASP's_error_percent": {"HSE06": 3, "r²SCAN": 15, "PBEsol": 6}}, "with pure p spin": {"all_electron_a_in_HSE06_MHz": -58.8, "VASP's_error_percent": {"HSE06": 5, "r²SCAN": 69, "PBEsol": 19}}, "VASP's_error_in_b_in_HSE06_percent": 2}}, "²⁵Mg": {"I": "5/2", "γ/2π_MHz/T": -2.608, "Q_barn": 0.199, "natural_abundance_percent": 10.0, "tests_on_radicals": {"with s-like spin": {"all_electron_a_in_HSE06_MHz": -177, "VASP's_error_percent": {"HSE06": 0, "r²SCAN": -6, "PBEsol": 0}}, "VASP's_error_in_b_in_HSE06_percent": 1}}}, "about_the_shells": "No symmetry was imposed on the runs. The approximate point group has those of the crystal's operations that keep the nearby atoms within 0.07 Å (0.2 Å in a flexible network, if its bonds match), and the main spins and their couplings within 15%, in HSE06 or on a mesh if one was run. Spins and tensors are averaged over it, since the supercell and its k-point often have less symmetry than the defect. Where they split like nuclei by more than that, the group found is too low. A shell is the nuclei of one element that lie about as far from the defect's middle and whose principal values match within about 5% of the largest, by symmetry or by chance. Its values are their mean, and its place, neighbours and axis are those of one of them. Only the defect's own atoms, those with the most spin and the most strongly coupled are given, and none that lies nearly as close to the defect's image in the next cell. The values are for one frozen structure, whose spin can be gathered on fewer atoms than ESR finds. A real centre that hops or tunnels between like distortions shows their average, and one on another of the host's sites may differ.", "approximate_point_group": "Oh", "shells": [{"nucleus": "¹³C", "count": 1, "role": "the defect's own and the one with the most spin in HSE06", "place_Å": "0.00 0.00 0.00", "neighbours": "6 Mg at 2.25 Å", "spin_on_each_atom": {"HSE06": 2.213, "DD-PBE0": 2.252, "r²SCAN": 2.178, "PBEsol": 2.05}, "spin_in_its_sphere_in_HSE06": {"s": 0.042, "p": 1.187}, "isotropic_a_MHz": {"r²SCAN": 50.7}, "core's_part_of_a_in_HSE06_MHz": -84.5, "axial_b_MHz": {"HSE06": 0.0, "DD-PBE0": 0.0, "r²SCAN": 0.0, "PBEsol": 0.0}, "principal_values_in_HSE06_MHz": [0.43, 0.43, 0.43]}, {"nucleus": "¹⁷O", "count": 12, "place_Å": "0.00 -2.09 -2.09", "from_the_nearest_atom_with_the_most_spin_Å": 2.96, "neighbours": "6 Mg at 2.10 to 2.13 Å", "spin_on_each_atom": {"HSE06": 0.04, "DD-PBE0": 0.038, "r²SCAN": 0.043, "PBEsol": 0.05}, "spin_in_its_sphere_in_HSE06": {"s": 0.002, "p": 0.035}, "isotropic_a_MHz": {"HSE06": -3.85, "DD-PBE0": -4.06, "r²SCAN": -4.41, "PBEsol": -3.01}, "core's_part_of_a_in_HSE06_MHz": 1.9, "axial_b_MHz": {"HSE06": -2.56, "DD-PBE0": -2.44, "r²SCAN": -2.77, "PBEsol": -2.91}, "principal_values_in_HSE06_MHz": [-8.97, -1.31, -1.27], "axis_of_b_in_HSE06": "0.00 0.71 0.71", "quadrupole_coupling_eQVzz/h_MHz": {"HSE06": 0.51, "DD-PBE0": 0.5, "r²SCAN": 0.52, "PBEsol": 0.54}, "η_in_HSE06": 0.64}, {"nucleus": "²⁵Mg", "count": 6, "place_Å": "0.00 0.00 2.25", "from_the_nearest_atom_with_the_most_spin_Å": 2.25, "neighbours": "5 O at 1.98 to 2.10 Å and 1 C at 2.25 Å", "spin_on_each_atom": {"HSE06": 0.045, "DD-PBE0": 0.045, "r²SCAN": 0.042, "PBEsol": 0.045}, "spin_in_its_sphere_in_HSE06": {"s": 0.001, "p": 0.006, "d": 0.005}, "isotropic_a_MHz": {"HSE06": -1.0, "DD-PBE0": -1.06, "r²SCAN": -0.85, "PBEsol": -1.24}, "axial_b_MHz": {"HSE06": -0.78, "DD-PBE0": -0.79, "r²SCAN": -0.77, "PBEsol": -0.72}, "principal_values_in_HSE06_MHz": [-2.57, -0.22, -0.21], "axis_of_b_in_HSE06": "0.00 0.00 1.00", "quadrupole_coupling_eQVzz/h_MHz": {"HSE06": 0.65, "DD-PBE0": 0.95, "r²SCAN": 0.01, "PBEsol": -0.41}}], "zero_field_splitting": {"about": "It's for H = D(Sz² − S(S+1)/3) + E(Sx² − Sy²), and has only the electrons' magnetic dipole interaction, in one spin-polarised determinant. That leaves out spin–orbit coupling, which matters beside heavier atoms, or where two spins share one atom or a diatomic. It isn't corrected for spin contamination, which can change it by tens of per cent. A D or an E under about 150 MHz can be wholly the supercell's, and where E is near D/3, D's sign means little. Unless symmetry makes it zero, a small E beside a large D is rough, and is given only as a bound. It missed its check against 8 measured centres in diamond, SiC and h-BN: HSE06's median error in D's size was 42%, with 6 too large, and PBEsol's was 23%.", "D_MHz": {"HSE06": -1, "DD-PBE0": -1, "r²SCAN": -1, "PBEsol": -1}, "size_of_E_MHz": {"HSE06": 0, "DD-PBE0": 0, "r²SCAN": 0, "PBEsol": 0}}, "agreement_between_methods": {"about": "Each is against HSE06. The overlap is 1 − Σ|s − s′|/Σ(|s| + |s′|) over all atoms, and is 1 where their spins are the same. The counts and the mean are over the shells above that have a principal value of 5 MHz or more in HSE06, and the mean is of the changes' sizes, in the principal value whose axis lies nearest to that of HSE06's largest.", "DD-PBE0": {"overlap_of_the_atoms'_spins": 0.99, "shells_with_the_same_sign_of_a": "1 of 1", "mean_change_in_the_largest_principal_value_percent": 0}, "r²SCAN": {"overlap_of_the_atoms'_spins": 0.98, "shells_with_the_same_sign_of_a": "1 of 1", "mean_change_in_the_largest_principal_value_percent": 11}, "PBEsol": {"overlap_of_the_atoms'_spins": 0.95, "shells_with_the_same_sign_of_a": "1 of 1", "mean_change_in_the_largest_principal_value_percent": 2}}, "host_crystal": {"space_group": "Fm-3m", "primitive_cell_Å": ["2.1019 -2.1019 0.0000", "-2.1019 0.0000 -2.1019", "2.1019 2.1019 0.0000"], "supercell_matrix": [[1, 4, 5], [-1, -2, 3], [3, -2, -1]], "nearest_image_Å": 12.6}, "run_times": ["a rough start in PBEsol or PBEsol+U, an HSE06 relaxation, and the couplings in HSE06 and then in the three other methods, in VASP (160 atoms): 3,374 s on 16 vCPUs (AMD EPYC)."]}